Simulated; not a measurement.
{"formula": "LuCu3S3", "space_group": "R-3", "property": "band gap", "method": {"name": "HSE06, without phonons or spin–orbit coupling, but for the values that name the coupling", "program": "dft", "known_error": "In our tests on 80 compounds of Cu or Ag, HSE06 missed the measured gap by 0.35 eV on average, and was usually too narrow."}, "notes": ["Coordinates of k are in the reciprocal axes of the conventional cell."], "caution": "The crystal's structure or ground state is in some doubt; see the notes after the results.", "values": {"band_gap_eV": 2.49, "gap_type": "indirect, but nearly direct", "valence_top_at": "Γ", "conduction_bottom_at": "zone-boundary point k = (0.5, 0, 0.5)", "least_direct_gap_eV": 2.5, "least_direct_gap_at": "Γ", "band_gap_with_spin_orbit_eV": 2.49}, "measured": ["Measured on Cu3LuS3 (trigonal, P-3): band gap 1.5 eV (thermal gap from conductivity)."], "structure": {"cell": {"a": 6.612, "c": 18.821}, "sites": [["Lu", "6c", 0, 0, 0.1663], ["Cu", "18f", 0, 0.3374, 0.376], ["S", "18f", 0.0013, 0.6691, 0.7513]], "relaxed_in": "r²SCAN", "starting_structure": "a calculated one from the Materials Project"}, "ground_state": {"method": "r²SCAN", "program": "dft", "energy_above_hull_meV_per_atom": 8, "band_gap_eV": 1.7, "magnetic_order": "none"}, "notes_on_the_results": {"notes": ["Spin–orbit coupling doesn't change the gap in r²SCAN on this structure, and so is taken not to change HSE06's.", "The remaining notes are on the crystal's structure and ground state.", "Only estimates put some other structures of this formula higher, so one may still be lower. They rest partly on a stored DFT result in the DFT code's r²SCAN+rVV10, shifted by a fit to the scale of the DFT code's r²SCAN, and partly on a structure that a learned potential relaxed, and DFT didn't."]}, "run_times": {"this_property": ["HSE06 single point with band energies (14 atoms, 50 k-points, bands at 3 k-points): 43 s on 16 vCPUs (Intel Xeon).", "r²SCAN+SOC single point with band energies (14 atoms, 50 k-points, with a search for the band edges over many further k-points): 8 s on 16 vCPUs (AMD EPYC).", "Together these used 14 vCPU-minutes.", "Of these, the runs added for a study of the band edges with spin–orbit coupling (methods run: r²SCAN+SOC) used 2.1 vCPU-minutes.", "A calculation may also rest on runs that weren't added for it."]}}